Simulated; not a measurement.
{"formula": "Sr5Si2N6", "space_group": "C2/c", "property": "Seebeck coefficient against doping and temperature", "of": {"carriers": "holes"}, "method": {"name": "Boltzmann equation at a constant relaxation time, on HSE06's bands with spin–orbit coupling, as our own script fitted them to its levels and r²SCAN's", "program": "The DFT code and BoltzTraP2 26.3.1", "known_error": "In our only tests with gaps over 1 eV in r²SCAN, on three oxides and TiCoSb, whose gaps reach 2.2 eV, it fell short of all 14 measured coefficients, typically by a third. Our checks add no k-points between the lines that a note describes, so a value can occasionally be off by several times what they show, above all where many bands cross near an edge, as in a supercell."}, "notes": ["Each mass is that of one parabolic band with as many holes and the same conductivity or Seebeck coefficient.", "The values without an axis are for grains of all orientations side by side. In so low a symmetry the axes are the conductivity's principal ones, which are found anew at each doping and temperature.", "While one sign of carrier conducts, the coefficient depends on how the relaxation time changes with energy, and not on its length. The second set of values has scattering in proportion to the density of states, which in doped crystals missed measurements by more, nearly always falling short, and sometimes had the wrong sign.", "The highest power factor is sought among the dopings of 10¹⁷ to 10²¹ per cm³ that give the coefficient the carriers' own sign, and leave the Fermi level within 0.5 eV of the gap.", "Doping only moves the Fermi level in the static crystal's bands, which is crude at 10²¹ per cm³. Phonon drag and polarons are left out, and whether the crystal can be so doped or so heated isn't calculated.", "The remaining notes are on the crystal's structure and ground state.", "The gap in r²SCAN is typically 20 to 30% too narrow, by our tests."], "caution": "The crystal's structure or ground state is in some doubt; see the notes after the results.", "structure": {"cell": {"a": 10.138, "b": 6.47, "c": 13.371, "beta": 100.31}, "sites": [["Sr", "4e", 0, 0.1136, 0.25], ["Sr", "8f", 0.0596, 0.2359, 0.9955], ["Sr", "8f", 0.155, 0.4233, 0.7145], ["Si", "8f", 0.2247, 0.3649, 0.4258], ["N", "8f", 0.0653, 0.4485, 0.3745], ["N", "8f", 0.1525, 0.055, 0.6437], ["N", "8f", 0.2226, 0.083, 0.4416]], "relaxed_in": "r²SCAN", "starting_structure": "a calculated one from the Materials Project"}, "values": {"net_doping_per_cm3": [1e+18, 1e+19, 1e+20, 1e+21], "seebeck_coefficient_microvolt_per_K": {"300 K": [564, 367, 180, 62], "600 K": [661, 463, 270, 105], "900 K": [717, 519, 322, 139]}, "seebeck_coefficient_with_scattering_by_density_of_states_microvolt_per_K": {"300 K": [519, 322, 135, -13], "600 K": [597, 398, 203, 26], "900 K": [649, 451, 254, 68]}, "seebeck_coefficient_by_axis_microvolt_per_K": {"best conducting": {"300 K": [560, 363, 176, 53], "600 K": [652, 454, 260, 93], "900 K": [705, 507, 310, 126]}, "second": {"300 K": [572, 374, 186, 74], "600 K": [673, 476, 282, 115], "900 K": [729, 531, 334, 150]}, "third": {"300 K": [576, 379, 190, 76], "600 K": [683, 485, 292, 133], "900 K": [747, 548, 352, 172]}}, "conductivity_over_relaxation_time_1e18_per_ohm_m_s": {"300 K": [0.02, 0.2, 2.0, 15], "600 K": [0.016, 0.16, 1.6, 12], "900 K": [0.012, 0.12, 1.1, 9.0]}, "conductivity_over_relaxation_time_by_axis_1e18_per_ohm_m_s": {"best conducting": {"300 K": [0.041, 0.41, 3.9, 27], "600 K": [0.031, 0.31, 3.0, 21], "900 K": [0.021, 0.21, 2.1, 15]}, "second": {"300 K": [0.014, 0.14, 1.4, 12], "600 K": [0.012, 0.12, 1.2, 9.4], "900 K": [0.0092, 0.092, 0.9, 7.4]}, "third": {"300 K": [0.0064, 0.064, 0.65, 5.7], "600 K": [0.0058, 0.058, 0.57, 4.9], "900 K": [0.0048, 0.048, 0.47, 4.1]}}, "fermi_level_below_the_valence_band_top_eV": {"300 K": [-0.11, -0.05, 0.03, 0.17], "600 K": [-0.28, -0.16, -0.03, 0.13], "900 K": [-0.48, -0.3, -0.12, 0.09]}, "conductivity_mass_in_electron_masses": {"300 K": [1.4, 1.4, 1.4, 1.9], "600 K": [1.7, 1.7, 1.8, 2.4], "900 K": [2.4, 2.4, 2.5, 3.1]}, "seebeck_mass_in_electron_masses": {"300 K": [1.7, 1.7, 1.7, 2.1], "600 K": [1.8, 1.8, 1.8, 1.9], "900 K": [1.9, 1.9, 1.9, 1.8]}, "highest_power_factor_over_relaxation_time_1e10_W_per_m_K2_s": {"300 K": 6.6, "600 K": 15, "900 K": 19}, "doping_at_that_power_factor_per_cm3": {"300 K": 2e+20, "600 K": 4e+20, "900 K": 6e+20}, "seebeck_coefficient_at_that_power_factor_microvolt_per_K": {"300 K": 137, "600 K": 162, "900 K": 182}, "gap_of_these_bands_eV": 2.48}, "ground_state": {"method": "r²SCAN", "program": "dft", "energy_above_hull_meV_per_atom": 0, "magnetic_order": "none"}, "notes_on_the_results": {"notes": ["The bands are r²SCAN's, corrected by a fit to HSE06's own levels at 34 k-points. Near the edges the fit misses a point that is left out of it by about 2 meV, on average.", "The bands have a gap of 2.48 eV, against a gap of 1.84 eV in r²SCAN with spin–orbit coupling.", "The sums count the calculated bands' states within 1.2 eV of the band edges, with BoltzTraP2's limit on the Fermi function's argument (fd._FD_XMAX) set to 60. For the second set, our script finds the mean squared velocity at each energy in bins of 0.005 meV, on up to eight randomly shifted k-meshes.", "BoltzTraP2 interpolated the bands from 1,084 k-points that symmetry leaves distinct, and misses further points near the edges by about 1 meV. The crystal's lattice planes lie up to 13.2 Å apart, so each k-point near a band edge was put on a line of 16 across the zone, at right angles to those planes. As a check, the sums were repeated with lines of half as many, and with a Fourier series that is smoother from one line to the next, each time with other random shifts. That changes the given tables of Seebeck coefficients and conductivities by 3% or less, with a coefficient's size taken as at least 86 μV/K and at most 500.", "The remaining notes are on the crystal's structure and ground state.", "Learned potentials relaxed some other structures of this formula and put them higher, and DFT didn't calculate them, so one may still be lower."]}, "run_times": {"this_property": ["r²SCAN+SOC single point with band energies, 6 runs (26 atoms, 24 k-points): from 13 s (bands at 4 k-points) to 1.9 min (bands at 46 k-points) on 16 vCPUs (Intel Xeon), summing to 5.2 min.", "Gaussian-process model of a hybrid's correction to the bands, 3 runs: 1 s each on 4 vCPUs (Intel Xeon), summing to 3 s.", "HSE06+SOC single point with band energies, 3 runs (26 atoms, 9 k-points, light settings): from 99 s (bands at 12 k-points) to 2.9 min (bands at 9 k-points) on 32 vCPUs (Intel Xeon), summing to 6.3 min.", "r²SCAN+SOC single point with band energies, 12 runs (26 atoms, 24 k-points): from 66 s to 4.8 min (both of those: bands at 82 k-points) on 16 vCPUs (Intel Xeon), summing to 24 min.", "BoltzTraP2, band interpolation and Boltzmann transport, 3 runs (26 atoms, 15 bands): from 18 s (548 irreducible k-points) to 32 s (1,084 irreducible k-points) on 4 vCPUs (AMD EPYC), summing to 77 s.", "Together these used 11 vCPU-hours."]}}